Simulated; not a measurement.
{"formula": "Er2HfS5", "space_group": "Pnma", "property": "point defect", "of": {"defect": "Er vacancy"}, "method": {"name": "HSE06 supercell at one k-point, with the atoms held where r²SCAN left them after a search in PBEsol, and corrected for its size", "program": "VASP 6.6.1, with our DFT code for the band gap and the permittivities, and pydefect 0.10.1 for the correction"}, "notes": ["Charges from +1 to −3 were calculated, in a supercell of 64 atoms whose images lie 10.5 Å apart. There, at one mean-value k-point, away from Γ, VASP relaxed 51 defect structures with PBEsol, and then, with r²SCAN, the best at each charge that the defect held. A relaxation stops, often at its first step in the second functional, once it is predicted to gain under 4 meV more in the first or 8 meV in the second, and that gain is counted. One that runs out of steps may have up to 50 meV left. The size correction (after Kumagai and Oba) uses a static permittivity of 16.8 to 19.1 by axis.", "At a charge of −1 or above, the vacancy's holes can bond the anions around it in many ways. So further starting structures brought those anions together, or moved one towards the empty site. The most promising new structures, if any, were also relaxed in r²SCAN, and count where it finds them clearly lower. A still lower one isn't ruled out.", "Only the nearest neighbours are listed, so longer bonds may be left out.", "The remaining notes are on the crystal's structure and ground state.", "Er is calculated as trivalent, with its 4f electrons held in the core, so their moment and levels are left out. Its PAW file is pslibrary's, regenerated with an added f projector that was set by agreement with VASP.", "The gap in r²SCAN is typically 20 to 30% too narrow, by our tests.", "The ground state's values with spin–orbit coupling are our DFT code's without it, plus the changes that VASP finds in r²SCAN, since our DFT code can't add it with our PAW files that hold 4f electrons in the core."], "values": {"host_band_gap_eV": 2.08, "stable_charges": [1, -1, -3], "transition_levels": [{"charges": "+1/-1", "above_valence_band_eV": 0.7, "below_conduction_band_eV": 1.37}, {"charges": "-1/-3", "above_valence_band_eV": 0.88, "below_conduction_band_eV": 1.19}]}, "structure": {"cell": {"a": 11.498, "b": 7.657, "c": 7.207}, "sites": [["Er", "8d", 0.1793, 0.003, 0.0191], ["Hf", "4c", 0.4951, 0.25, 0.0757], ["S", "4c", 0.2078, 0.25, 0.3081], ["S", "4c", 0.3193, 0.25, 0.8299], ["S", "4c", 0.497, 0.25, 0.4485], ["S", "8d", 0.0956, 0.036, 0.6598]], "relaxed_in": "r²SCAN", "starting_structure": "a calculated one from the Materials Project"}, "ground_state": {"method": "r²SCAN", "program": "our DFT code", "energy_above_hull_meV_per_atom": 25, "magnetic_order_without_4f_moments": "none"}, "notes_on_the_results": {"notes": ["VASP then ran HSE06 on five of the defect's structures and on the perfect cell, with the atoms held. Those are the states that were stable in r²SCAN or might become so, and the hybrid hasn't tested any other charge. The valence-band top is the perfect cell's highest level, moved by r²SCAN's step from its k-point to the true top, and the gap of 2.1 eV is HSE06's by our DFT code. These values leave out spin–orbit coupling, which narrows the ground state's gap by 0.05 eV. The 4f electrons of Er are held in the core, so any band edge, level or trapping that they would bring is left out.", "As the Fermi level rises through the gap, the defect's charge goes from +1 to −1, then −3. (+1/−1) lies 0.70 eV above the valence-band top and 1.37 eV below the conduction-band bottom. It takes more than one electron at once (negative U), and there the charge 0 lies 0.56 eV higher. (−1/−3) lies 0.88 eV above the valence-band top and 1.19 eV below the conduction-band bottom. It takes more than one electron at once (negative U), and there the charge −2 lies 0.41 eV higher.", "Counting from the valence-band top, the study from r²SCAN's energies, in the same gap, has (+1/−1) at 0.71 eV; (−1/−3) at 0.83 eV.", "At a charge of −3, its 8 nearest S (at first 2.77 to 2.96 Å away) move by up to 0.2 Å outwards. At a charge of −1, one S atom nearby moves 1.2 Å towards the site, and then has 1 S at 2.07 Å. At a charge of +1, one S atom nearby moves 2.1 Å, and then has 2 S at 2.09 to 2.13 Å."], "on_the_method": {"known_error": "This sort of defect wasn't checked systematically, but donors' levels deeper than 0.1 eV were 0.3 eV from measured ones on average, and anion vacancies' 0.5 eV."}}, "run_times": {"this_property": ["Our DFT code, r²SCAN single point (32 atoms, 18 k-points): 33 s on 4 vCPUs (Intel Xeon).", "Our DFT code, HSE06 single point (32 atoms, 18 k-points): 3.0 min on 32 vCPUs (Intel Xeon).", "Our DFT code, r²SCAN single point with band energies (32 atoms, 32 k-points, bands at 4 k-points): 16 s on 16 vCPUs (AMD EPYC).", "Our DFT code, r²SCAN DFPT Γ-point phonons, permittivity and Born charges with their ground state (32 atoms, 24 k-points, 144-point k-mesh for the field's response in a reduced basis): 31 min on 16 vCPUs (AMD EPYC).", "pydefect, finite-size charge corrections, 66 runs: 2 to 4 s each on 4 vCPUs (AMD EPYC), summing to 2.8 min.", "Its runs, timed or not, include those on the perfect crystal, and the semilocal search for the defect's structures."]}}